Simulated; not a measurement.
{"compound": "W(C10H18F4P2)(CO)5", "formula": "C15H18F4O5P2W", "g_per_mol": 600.1, "ligands_with_charges_guessed_from_their_bond_lengths": {"C10H18F4P2": "CC(C)(C)P1C(F)(F)P(C(C)(C)C)C1(F)F, bound by 1 P", "CO": "[C-]#[O+], bound by 1 C"}, "crystal": "The start is a measured structure (at 178 K, Jones and Thöne, 1997, doi:10.1107/S0108270196011870; COD 2005849). As it's used here, it's in P2_1/c and is made of molecules, with 8 C15H18F4O5P2W in a primitive cell.", "method": "Plane-wave PAW DFT in VASP 6.6.1, at 520 eV, without spin–orbit coupling. rev-vdW-DF2 relaxed the crystal, with its cell and in its starting symmetry unless a mode at Γ proved clearly unstable, and the free molecule. r²SCAN-D4, r²SCAN+rVV10 and, in all but the dearest crystals, PBE0-D4 are single points on those structures. The compound is taken to stay this crystal and to evaporate whole: melting, other crystal forms, the loss of a ligand and decomposition weren't calculated, so a value doesn't show that it can be sublimed. Each molecule is in a cube that keeps it over 9 Å from its images, with a dipole correction. The crystal's k-mesh is 2×1×1 for its energies, in a primitive cell of 11.6×16.4×21.8 Å, and repeats over at least 10.5 Å for its relaxation. PBE0's exact exchange is cut off at 7 Å in both phases. No larger or smaller molecule was tried in the vapour. Its vibrations weren't calculated, so it has no vapour pressure, and the crystal's stability is untested.", "known_errors": ["In a check against measurements, rev-vdW-DF2 met our marks for enthalpies and temperatures, but missed our mark for changes between like compounds. They're mostly halides, carbonyls, cyclopentadienyls and β-diketonates, with no amide or alkoxide. Some vibrations, single points and gases' shapes were redone after its first scores.", "On 69 measured crystals the enthalpy's mean error was 13% in rev-vdW-DF2, 13% in r²SCAN-D4, 19% in r²SCAN+rVV10 and 11% in PBE0-D4, with biases of +8%, +3%, +17% and +3%. Part of that is the measurements', as two of one compound differ by 13% on average, in the 39 that have several. In rev-vdW-DF2 the change between 92 like pairs was off by 14 kJ/mol (81% of its mean size), with the right sign in 40 of the 53 changes of 10 kJ/mol or more.", "On 29, the kelvins at which a measured pressure is reached were off by 8%, 12%, 8% and 12%, in that order of methods, and the pressures by a mean 1.0, 1.6, 1.0 and 1.7 powers of ten. For the 16 metal-organics, hypothetical packings included, log10 of the calculated pressure over the measured one averaged +1.2, +1.9, +0.1 and +2.4, and 9 M(acac)3's entropies of sublimation were 12 to 20% too high, which r²SCAN+rVV10's high enthalpies offset.", "Hypothetical packings were off by 24% in 25 enthalpies and 15% in 6 temperatures, in rev-vdW-DF2. The worst temperature, ZrBr4's, was off by -44%.", "A second DFT program, our DFT code, repeated 44 early crystals' static energies on the same structures. It differed by a mean 1.5% in r²SCAN+rVV10, but was always lower in rev-vdW-DF2: by 4 to 7% for compounds with carbon, and by up to 18% for halides.", "In small crystals, 680 eV (six tested) or finer grids (five) moved the static energies by 0.6% at most. Another 3 Å on the least vacuum and the mesh's least repeat (eleven) moved them by up to 0.3%, or 2% in SbI3. A larger cell for the vibrations moved six crystals' entropies by up to 1.6%, and their lowest optical modes by up to 7%, but in 39 whose first cell had forces of over 0.04 eV/Å it moved the entropy by up to 6%, and in 17 of those a low mode by 10 to 58%. ", "For a random 30 early molecules of over 35 atoms, a longer search of the gas's shapes, from another seed, gained at most 0.6 kJ/mol (0.3% of the static energy). "], "spin": {"net_unpaired_electrons": "0", "about": "No other spin of the crystal's own molecule was calculated."}, "sublimation": [{"change": "W(C10H18F4P2)(CO)5, crystal → W(C10H18F4P2)(CO)5, gas", "static_energy_kJ_per_mol": {"rev-vdW-DF2": 119.0, "r²SCAN-D4": 109.5, "r²SCAN+rVV10": 128.6, "PBE0-D4": 107.7, "range": "20.9 kJ/mol, 18% of their mean size"}, "enthalpy_at_298_K_kJ_per_mol_guessed_as_2RT_less": {"rev-vdW-DF2": 114.0, "r²SCAN-D4": 104.6, "r²SCAN+rVV10": 123.6, "PBE0-D4": 102.7, "range": "20.9 kJ/mol, 19% of their mean size"}}], "parts_of_the_first_static_energy_kJ_per_mol": {"parting_the_rigid_molecules_in_rev-vdW-DF2": 122.0, "their_relaxing_in_the_gas_in_rev-vdW-DF2": -3.1, "the_D4_term_of_r²SCAN-D4": 73.8, "the_D4_term_of_PBE0-D4": 118.9}, "in_rev-vdW-DF2": {"mean_bonds_Å": {"measured": {"W–C": 2.032, "W–P": 2.485}, "relaxed_crystal": {"W–C": 2.037, "W–P": 2.517}, "gas": {"W–C": 2.039, "W–P": 2.501}}, "crystal": {"density_g_per_cm3": 1.953, "short_contacts_between_molecules_Å": {"O···H": 2.35, "F···H": 2.39, "O···C": 3.14, "W···O": 4.06}, "space_group": "P2_1/c", "hall_symbol": "-P 2ybc", "cell_Å_and_degrees": [16.395, 11.563, 24.989, 90.0, 120.502, 90.0], "fractional_sites": "W 0.7154 0.3958 0.1328; W 0.7010 0.6068 0.9102; P 0.7788 0.9834 0.1954; P 0.8004 0.2270 0.2027; P 0.7819 0.0177 0.9009; P 0.7945 0.7737 0.9038; F 0.7357 0.1071 0.2716; F 0.6296 0.1336 0.1733; F 0.9201 0.0833 0.1825; F 0.7801 0.1134 0.1007; F 0.7379 0.8991 0.7943; F 0.6282 0.8770 0.8194; F 0.7679 0.8851 0.9901; F 0.9127 0.9083 0.0085; O 0.5852 0.4119 0.1947; O 0.5735 0.2315 0.0204; O 0.8640 0.3675 0.0865; O 0.8472 0.5976 0.2231; O 0.5969 0.5902 0.0338; O 0.5771 0.5899 0.7613; O 0.5540 0.7803 0.9173; O 0.8268 0.6273 0.0581; O 0.8373 0.4079 0.9107; O 0.5737 0.4108 0.9197; C 0.6311 0.4054 0.1715; C 0.6249 0.2859 0.0635; C 0.8086 0.3791 0.1022; C 0.8004 0.5214 0.1922; C 0.6413 0.5204 0.0711; C 0.6428 0.8165 0.1562; C 0.6078 0.9630 0.0725; C 0.7443 0.8259 0.1071; C 0.9548 0.1359 0.3165; C 0.8825 0.3252 0.3189; C 0.9822 0.3119 0.2684; C 0.6860 0.8968 0.1280; C 0.7249 0.1124 0.2128; C 0.8257 0.0993 0.1647; C 0.9109 0.2484 0.2808; C 0.6219 0.5978 0.8150; C 0.6079 0.7213 0.9134; C 0.7816 0.6191 0.0043; C 0.7888 0.4824 0.9100; C 0.6213 0.4820 0.9163; C 0.6520 0.1898 0.8466; C 0.6090 0.0537 0.9067; C 0.7511 0.1831 0.9640; C 0.9577 0.8594 0.9005; C 0.8805 0.6752 0.8450; C 0.9735 0.6815 0.9628; C 0.6910 0.1121 0.9045; C 0.7246 0.8931 0.8449; C 0.8194 0.8983 0.9603; C 0.9077 0.7489 0.9029; H 0.6971 0.7644 0.1948; H 0.5932 0.7564 0.1198; H 0.6027 0.8651 0.1732; H 0.6362 0.0189 0.0504; H 0.5644 0.0158 0.0852; H 0.5610 0.8988 0.0379; H 0.7962 0.7695 0.1444; H 0.7815 0.8813 0.0905; H 0.6953 0.7703 0.0681; H 0.9792 0.0787 0.2923; H 0.9061 0.0880 0.3264; H 0.0171 0.1596 0.3614; H 0.8482 0.4062 0.2949; H 0.9472 0.3483 0.3629; H 0.8349 0.2794 0.3307; H 0.0056 0.2581 0.2424; H 0.0449 0.3328 0.3138; H 0.9540 0.3940 0.2435; H 0.6124 0.1395 0.8034; H 0.7084 0.2385 0.8449; H 0.6024 0.2528 0.8478; H 0.5636 0.0032 0.8647; H 0.5654 0.1229 0.9102; H 0.6332 0.9976 0.9475; H 0.8089 0.2298 0.9631; H 0.7817 0.1282 0.0058; H 0.7050 0.2474 0.9683; H 0.9139 0.9096 0.8579; H 0.0222 0.8329 0.9002; H 0.9796 0.9155 0.9410; H 0.8371 0.7247 0.8020; H 0.9460 0.6490 0.8460; H 0.8419 0.5961 0.8431; H 0.0378 0.6578 0.9619; H 0.9412 0.6012 0.9670; H 0.9951 0.7342 0.0047"}, "gas": {"W(C10H18F4P2)(CO)5": {"search": "The learned potential OrbMol-v2 relaxed 40 shaken starts, with any groups turned, and no other isomer tried. DFT relaxed the shape that it has in the crystal's start, and the potential's lowest. They ended within 0.3 kJ/mol.", "ligand_atoms_at_bonding_distance": "W has 5 C and 1 P", "dipole_D": 5.72, "structure_Å": "W 0.484 1.065 1.142; P -0.639 -2.221 -2.407; P -0.981 -0.346 -0.314; F -1.541 0.304 -2.986; F 0.592 0.306 -2.454; F -1.329 -3.100 0.099; F 0.761 -2.426 0.022; O 0.234 3.405 -1.041; O 3.150 -0.039 -0.259; O 0.529 -1.343 3.263; O -1.836 2.465 2.846; O 2.465 2.798 2.918; C 0.338 2.557 -0.253; C 2.154 0.328 0.214; C 0.527 -0.473 2.493; C -1.029 1.930 2.200; C 1.736 2.164 2.269; C 0.807 -2.483 -4.679; C 2.290 -2.266 -2.658; C 0.924 -4.354 -2.983; C -3.615 -1.234 -1.114; C -3.291 1.149 -0.393; C -3.174 -0.725 1.305; C 0.967 -2.828 -3.187; C -0.605 -0.342 -2.193; C -0.490 -2.187 -0.522; C -2.865 -0.309 -0.145; H -0.121 -2.897 -5.103; H 1.657 -2.913 -5.236; H 0.814 -1.395 -4.846; H 2.447 -2.499 -1.598; H 2.365 -1.181 -2.792; H 3.110 -2.734 -3.230; H -0.003 -4.798 -3.379; H 1.015 -4.623 -1.920; H 1.774 -4.808 -3.519; H -3.361 -2.292 -0.966; H -3.443 -0.969 -2.165; H -4.694 -1.120 -0.914; H -2.795 1.852 0.290; H -4.377 1.226 -0.221; H -3.089 1.462 -1.428; H -2.888 -1.768 1.500; H -4.262 -0.635 1.465; H -2.675 -0.080 2.041"}}}, "run_times": ["r²SCAN single point on a molecule, to choose its spin, in VASP (45 atoms): 78 s on 16 vCPUs (AMD EPYC).", "rev-vdW-DF2 relaxation of a crystal and its cell in VASP, 3 runs (360 atoms): 8,433 to 11,348 s each on 32 vCPUs (AMD EPYC).", "single points on a crystal, up to r²SCAN+rVV10, in VASP (360 atoms): 3,539 s on 32 vCPUs (AMD EPYC).", "single points on a crystal, up to PBE0, in VASP (360 atoms): 24,779 s on 32 vCPUs (Intel Xeon).", "rev-vdW-DF2 single point on a molecule in its crystal's shape, in VASP, 2 runs (45 atoms): 272 to 314 s each on 16 vCPUs (AMD EPYC).", "a search of a molecule's shapes, with the learned potential OrbMol-v2 (45 atoms): 304 s on 8 vCPUs (AMD EPYC).", "rev-vdW-DF2 relaxation of a molecule in VASP, 2 runs (45 atoms): 2,815 to 2,923 s each on 16 vCPUs (AMD EPYC, Intel Xeon).", "single points on a molecule, up to r²SCAN+rVV10, in VASP (45 atoms): 523 s on 16 vCPUs (Intel Xeon).", "single points on a molecule, up to PBE0, in VASP (45 atoms): 357 s on 16 vCPUs (AMD EPYC)."]}